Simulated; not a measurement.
{"formula": "La3BiSe6", "space_group": "Cmc2_1", "property": "surface energy and band edges", "of": {"face": "(1 1 1)", "terminations": ["half a plane of Bi, with La at 0.62 Å beneath it as cut", "half a plane of Bi, with Se at 0.41 Å beneath it as cut"]}, "method": {"name": "r²SCAN+rVV10 on a slab", "program": "dft"}, "notes": ["The cut leaves half of one plane on each side, and a face that ends in a whole plane can have very different values.", "The cut breaks 7.4 La–Se (2.95 to 3.26 Å) and 3.3 Bi–Se (2.72 to 3.27 Å) bonds per nm², for the two new faces together.", "The slab's two sides differ, so its energy and stress are their means, and any pair of numbers is in the order of the terminations.", "The slab is bare and stoichiometric. A learned potential (PET-OMat) chose its cut.", "The values leave out spin–orbit coupling.", "The remaining notes are on the crystal's structure and ground state.", "Without spin–orbit coupling, the gap in r²SCAN+rVV10 of a compound of Pb, Bi or Po can be far wider than the real one, as it is in PbTe and Bi₂Te₃.", "With spin–orbit coupling a gap in r²SCAN+rVV10 is usually too narrow, so it needn't be nearer the real one than the gap without."], "caution": "Some of these results are doubtful; see the notes after them.", "values": {"mean_surface_energy_J_per_m2": null, "ionisation_energy_eV": null, "electron_affinity_eV": null}, "structure": {"cell": {"a": 11.533, "b": 14.451, "c": 7.329}, "sites": [["La", "4a", 0, 0.0972, 0], ["La", "8b", 0.185, 0.3992, 0.0965], ["Bi", "4a", 0, 0.324, 0.6147], ["Se", "4a", 0, 0.2675, 0.2442], ["Se", "4a", 0, 0.4919, 0.855], ["Se", "8b", 0.1645, 0.0303, 0.2957], ["Se", "8b", 0.1686, 0.2369, 0.8104]], "relaxed_in": "r²SCAN+rVV10", "starting_structure": "a calculated one from the Alexandria database", "slab": {"atoms": 120, "thickness_A": 17.1, "surface_cell": {"a": 11.8, "b": 18.49, "gamma": 100.0}}}, "ground_state": {"method": "r²SCAN+rVV10", "program": "dft", "energy_above_hull_meV_per_atom": 58, "magnetic_order": "none"}, "notes_on_the_results": {"notes": ["As cut, the slab has an electric field inside, from a polar cut or from charge that passes between its sides, and it wasn't relaxed. Another termination of this face needn't have one. Such a field tilts a slab's levels, and makes its energy depend on its thickness. So its figures are unreliable, and none is given as a value.", "The remaining notes are on the crystal's structure and ground state.", "The ground state's band edges weren't searched for again with spin–orbit coupling, so its gap with that may be too wide."], "on_the_method": {"known_error": "None applies, since it gives no value."}}, "run_times": {"this_property": ["The learned potential PET-OMat, first guess at the structure, which DFT may not use (20 atoms): 14 s on 4 vCPUs (AMD EPYC).", "The learned potential PET-OMat, screening and relaxations of candidate slabs, 4 runs (at most 128 atoms): from 59 s (1 face) to 8.3 min (13 faces) on 16 vCPUs (AMD EPYC), summing to 14 min.", "r²SCAN+rVV10 relaxation in a fixed cell, 8 runs (cell with vacuum): from 61 s (60 atoms, 6 k-points, 4 steps) to 2.9 min (60 atoms, 6 k-points, 7 steps) on 16 vCPUs (Intel Xeon), summing to 16 min.", "r²SCAN+rVV10 single point, 22 runs: from 16 s (40 atoms, 4 k-points, cell with vacuum) to 19 min (120 atoms, 15 k-points, cell with vacuum) on 16 vCPUs (Intel Xeon), summing to 56 min.", "r²SCAN+rVV10 single point, 4 runs (20 atoms): from 38 s (3×3×3 k-mesh) to 69 s (30 k-points) on 4 vCPUs (Intel Xeon), summing to 3.4 min.", "r²SCAN+rVV10 single point (120 atoms, 15 k-points, cell with vacuum): 12 min on 32 vCPUs (Intel Xeon).", "r²SCAN+rVV10 single point with band energies, 4 runs (60 atoms, cell with vacuum): from 3.0 min (9 k-points, bands at 14 k-points) to 5.4 min (12 k-points, bands at 14 k-points) on 16 vCPUs (Intel Xeon), summing to 18 min.", "r²SCAN+rVV10 single point with band energies, 2 runs (20 atoms, bands at 1 k-point): 36 s (16 k-points) and 45 s (3×3×3 k-mesh) on 4 vCPUs (Intel Xeon).", "HSE06 single point with band energies (20 atoms, 16 k-points, bands at 3 k-points): 37 s on 32 vCPUs (AMD EPYC).", "HSE06 single point, 4 runs (40 atoms, cell with vacuum): from 2.4 min (4 k-points) to 9.1 min (6 k-points) on 16 vCPUs (Intel Xeon), summing to 18 min.", "Together these used 40 vCPU-hours.", "These runs were for 8 cuts of its faces together."]}}